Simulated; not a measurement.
{"formula": "In2SnTe", "space_group": "I-42d", "property": "surface energy and band edges", "of": {"face": "(1 1 0)", "termination": "In, with SnTe at 0.09 Å beneath it as cut"}, "method": {"name": "r²SCAN+rVV10 on a slab, with HSE06 for the band edges that are marked so", "program": "dft", "known_error": "In our tests on ten faces, ionisation energies were on average 0.4 eV off in HSE06 and 0.8 in r²SCAN, and up to 1.1 and 1.7 too low (MgO), and seven faces' affinities 0.3 and 0.4 eV off on average, and up to 0.9 and 1.2; the surface energy is untested."}, "notes": ["The cut breaks 3.2 In–Sn (2.78 Å) and 3.2 In–Te (2.93 Å) bonds per nm², for the two new faces together.", "The slab is bare and stoichiometric. A learned potential (PET-OMat) chose its cut and starting positions, from which r²SCAN+rVV10 relaxed it, with its middle held. A reconstruction may have been missed.", "The remaining notes are on the crystal's structure and ground state.", "With spin–orbit coupling a gap in r²SCAN+rVV10 is usually too narrow, so it needn't be nearer the real one than the gap without."], "caution": "Some of these results are doubtful; see the notes after them.", "structure": {"cell": {"a": 6.566, "c": 13.315}, "sites": [["In", "8d", 0.2298, 0.25, 0.125], ["Sn", "4a", 0, 0, 0], ["Te", "4b", 0, 0, 0.5]], "relaxed_in": "r²SCAN+rVV10", "starting_structure": "a calculated one from the Alexandria database", "slab": {"atoms": 40, "thickness_A": 23.2, "surface_cell": {"a": 8.12, "b": 8.12, "gamma": 110.2}}}, "values": {"surface_energy_J_per_m2": 0.48, "ionisation_energy_eV": 4.65, "electron_affinity_eV": 4.53, "ionisation_energy_hse06_eV": 4.73, "electron_affinity_hse06_eV": 4.39, "gap_at_face_eV": 0.12, "tensile_surface_stress_averaged_over_directions_N_per_m": 0.4, "outer_atoms_move_out_from_slab_middle_A": {"In": -0.62}}, "ground_state": {"method": "r²SCAN+rVV10", "program": "dft", "energy_above_hull_meV_per_atom": 21, "magnetic_order": "none"}, "notes_on_the_results": {"notes": ["The values leave out spin–orbit coupling, which takes the crystal's gap from 0.12 to 0.00 eV, and can move both band edges. If it inverts the bands, the real face may have states that cross the gap.", "The remaining notes are on the crystal's structure and ground state.", "In r²SCAN+rVV10, a gap as narrow as this crystal's is often half the real one, or less."]}, "run_times": {"this_property": ["The learned potential PET-OMat, first guess at the structure, which DFT may not use (8 atoms): 10 s on 4 vCPUs (AMD EPYC).", "The learned potential PET-OMat, screening and relaxations of candidate slabs, 3 runs (at most 128 atoms): from 51 s (1 face) to 3.9 min (13 faces) on 16 vCPUs, summing to 5.7 min.", "r²SCAN+rVV10 relaxation in a fixed cell (24 atoms, 9 k-points, cell with vacuum, 6 steps): 84 s on 4 vCPUs (Intel Xeon 6975P-C).", "r²SCAN+rVV10 relaxation in a fixed cell (40 atoms, 9 k-points, cell with vacuum, 6 steps): 5 s on one H100 GPU.", "r²SCAN+rVV10 single point, 5 runs: from 19 s (8 atoms, 128 k-points) to 6.2 min (48 atoms, 15 k-points, cell with vacuum) on 4 vCPUs, summing to 10 min.", "r²SCAN+rVV10 single point, 2 runs (cell with vacuum): 4 s (40 atoms, 16 k-points) and 7 s (48 atoms, 45 k-points) on one H100 GPU.", "r²SCAN+rVV10 single point (16 atoms, 450 k-points): 71 s on 16 vCPUs (AMD EPYC).", "r²SCAN+rVV10 single point with band energies (40 atoms, 16 k-points, bands at 20 k-points, cell with vacuum): 6 s on one H100 GPU.", "r²SCAN+rVV10 single point with band energies (8 atoms, 75 k-points, bands at 1 k-point): 11 s on 4 vCPUs (Intel Xeon Platinum 8259CL).", "HSE06 single point with band energies (8 atoms, 75 k-points, bands at 1 k-point): 26 s on 16 vCPUs (Intel Xeon).", "HSE06 single point with band energies, 2 runs (8 atoms, 75 k-points, bands at 3 k-points): 62 to 74 s each on 16 vCPUs (Intel Xeon).", "r²SCAN+rVV10 single point, 4 runs: from 33 s (16 atoms, 9 k-points, cell with vacuum) to 57 s (16 atoms, 60 k-points) on 4 vCPUs (Intel Xeon), summing to 2.9 min.", "r²SCAN+rVV10 single point, 15 runs: from 20 s (16 atoms, 72 k-points) to 9.6 min (64 atoms, 35 k-points, cell with vacuum) on 16 vCPUs, summing to 35 min.", "HSE06 single point, 4 runs (cell with vacuum): from 72 s (16 atoms, 9 k-points) to 16 min (48 atoms, 6 k-points) on 16 vCPUs (Intel Xeon), summing to 24 min.", "r²SCAN+rVV10 relaxation in a fixed cell, 6 runs (cell with vacuum): from 63 s (16 atoms, 16 k-points, 8 steps) to 4.4 min (48 atoms, 6 k-points, 12 steps) on 16 vCPUs, summing to 15 min.", "r²SCAN+rVV10 single point with band energies, 3 runs (cell with vacuum): from 96 s (24 atoms, 25 k-points, bands at 16 k-points) to 12 min (64 atoms, 12 k-points, bands at 17 k-points) on 16 vCPUs (Intel Xeon), summing to 21 min.", "Together these used 29 vCPU-hours and 23 s of an H100.", "These runs were for 6 cuts of its faces together."]}}